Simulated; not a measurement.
{"formula": "CaLa5Ga6", "space_group": "Cmmm", "property": "electric field gradients and quadrupole couplings", "method": {"name": "r²SCAN", "program": "dft", "known_error": "In our tests on 74 crystals, 83 quadrupole couplings of various elements lay typically 10% from the measured ones, and within 25% four times in five, though small ones can be far off."}, "notes": ["The gradients are for atoms at rest. Vzz is the tensor's principal value of largest size. A coupling is the size of eQVzz/h, for the isotope's tabulated quadrupole moment Q (Stone, IAEA, INDC(NDS)-0833, 2021). A site's number counts its element's sites in the structure's order."], "caution": "Some of these results are doubtful; see the notes after them.", "values": {"sites": {"Ca": {"Vzz_1e21_V_per_m2": -0.39, "asymmetry": 0.67, "isotope": "43Ca", "quadrupole_coupling_size_MHz": 0.387, "highest_NQR_line_MHz": 0.079}, "La1": {"Vzz_1e21_V_per_m2": -1.81, "asymmetry": 0.17, "isotope": "139La", "quadrupole_coupling_size_MHz": 9.04, "highest_NQR_line_MHz": 1.93}, "La2": {"Vzz_1e21_V_per_m2": -0.32, "asymmetry": 0.2, "isotope": "139La", "quadrupole_coupling_size_MHz": 1.58, "highest_NQR_line_MHz": 0.338}, "La3": {"Vzz_1e21_V_per_m2": -2.39, "asymmetry": 0.38, "isotope": "139La", "quadrupole_coupling_size_MHz": 11.9, "highest_NQR_line_MHz": 2.51}, "Ga1": {"Vzz_1e21_V_per_m2": 1.49, "asymmetry": 0.54, "Vzz_axis": "along a", "isotope": "69Ga", "quadrupole_coupling_size_MHz": 6.18, "highest_NQR_line_MHz": 3.24}, "Ga2": {"Vzz_1e21_V_per_m2": 0.75, "asymmetry": 0.45, "Vzz_axis": "towards a neighbouring La", "isotope": "69Ga", "quadrupole_coupling_size_MHz": 3.09, "highest_NQR_line_MHz": 1.6}}}, "structure": {"cell": {"a": 5.29, "b": 15.918, "c": 7.535}, "sites": [["Ca", "2a", 0, 0, 0], ["La", "2d", 0, 0, 0.5], ["La", "4i", 0, 0.3387, 0], ["La", "4j", 0, 0.3292, 0.5], ["Ga", "4l", 0, 0.5, 0.2505], ["Ga", "8n", 0, 0.1634, 0.2425]], "relaxed_in": "r²SCAN", "starting_structure": "a calculated one from the Alexandria database"}, "ground_state": {"method": "r²SCAN", "program": "dft", "energy_above_hull_meV_per_atom": 77, "magnetic_order": "none"}, "notes_on_the_results": {"notes": ["At Ga2, a coarser mesh of k-points changes the gradient by 14%.", "By Löwdin's projections, Ga1's p orbital along the axis of Vzz holds 0.71 electrons, and the two across it 0.72 each on average; Ga2's p orbital along the axis of Vzz holds 0.70 electrons, and the two across it 0.72 each on average. These counts move charge from anions to cations, so they compare only between sites with like neighbours, and to about 0.03 electron. In our tests an imbalance of under 0.2 electron followed the gradient poorly.", "At Ca, La1, La2 and La3, a coarser mesh of k-points may change the gradient by up to a quarter, or by 0.04 × 10²¹ V/m² where it is small."]}, "run_times": {"this_property": ["r²SCAN single point with electric field gradients, 2 runs (12 atoms): 14 s (320 k-points) and 22 s (576 k-points) on 16 vCPUs (AMD EPYC).", "r²SCAN single point (12 atoms, 320 k-points): 23 s on 16 vCPUs (AMD EPYC).", "Together these used 16 vCPU-minutes."]}}